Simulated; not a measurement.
{"series": "ZrO2 with 2n Pr on cation sites and n anion vacancies, in a cell of 32 formula units, stress-free", "what_changes": "the number n", "about": "These values are gathered from the members' own records, and the series may have further members that aren't given here. A pair of members is compared in the methods that have both. The methods disagree on it if two put it in opposite orders, each by more than any stated margin, and it's otherwise too close to tell if one is within that margin. Signs are counted likewise. A percentage is null where the mean size is within the margin. Agreement between methods doesn't show that they're right.", "quantities": [{"quantity": "the monoclinic (P2₁/c) phase's energy over the polar phase's, in meV per formula unit", "methods_and_checks": ["DFT, from structures that the learned potential PET-MAD proposed. Each semilocal functional has its own relaxations, and any other method is a single point on those of r²SCAN+rVV10. The nearest checks against measurements follow, for r²SCAN+rVV10. The tetragonal phase's energy over the monoclinic's at 0 K, against the heats of that change in hot HfO2 and ZrO2: 28% too high on 2 values (mark 30%); the change is 98% off. This missed our marks. Whether the dopants with which one lab found a high remanent polarisation (Y, La, Sr, Ba, Nd, Sm and Er) favour polar over monoclinic HfO2, at 6.25%, more than those with a low one (Al, Ga, In, Mg, Co and Ni): 42 of 42 pairs go the right way. This met our marks. The order within either group wasn't tested. Which way HfO2's phases move with more Y, Sr, Ba, Mg or Ce, against experiment: 5 of 6 go the right way. This met our marks. The wrong one is Mg's."], "members": [{"member": "n = 0 (Zr32O64)", "r²SCAN+rVV10": -34.2, "r²SCAN": -50.4, "PBEsol": -52.7, "LDA": -39.5, "HSE06": -62.7, "RPA@r²SCAN": -39.3}, {"member": "n = 1 (Zr30Pr2O63)", "r²SCAN+rVV10": -12.1, "r²SCAN": -26.7, "PBEsol": -29.6, "LDA": -16.6, "HSE06": -37.2}, {"member": "n = 2 (Zr28Pr4O62)", "note": "The polar phase isn't kept in LDA. Its own record lists a doubt. The cell that is listed as the polar phase is strongly distorted, and lies 41% of the way to the tetragonal phase.", "r²SCAN": -11.0, "PBEsol": -10.1, "HSE06": -22.4}, {"member": "n = 3 (Zr26Pr6O61)", "note": "No value, as the polar phase relaxed to a structure nearer to the tetragonal phase."}]}, {"quantity": "the tetragonal (P4₂/nmc) phase's energy over the polar phase's, in meV per formula unit", "methods_and_checks": ["DFT, from structures that the learned potential PET-MAD proposed. Each semilocal functional has its own relaxations, and any other method is a single point on those of r²SCAN+rVV10. The nearest checks against measurements follow, for r²SCAN+rVV10. The tetragonal phase's energy over the monoclinic's at 0 K, against the heats of that change in hot HfO2 and ZrO2: 28% too high on 2 values (mark 30%); the change is 98% off. This missed our marks. Whether the dopants with which one lab found a high remanent polarisation (Y, La, Sr, Ba, Nd, Sm and Er) favour polar over monoclinic HfO2, at 6.25%, more than those with a low one (Al, Ga, In, Mg, Co and Ni): 42 of 42 pairs go the right way. This met our marks. The order within either group wasn't tested. Which way HfO2's phases move with more Y, Sr, Ba, Mg or Ce, against experiment: 5 of 6 go the right way. This met our marks. The wrong one is Mg's."], "members": [{"member": "n = 0 (Zr32O64)", "r²SCAN+rVV10": 26.8, "r²SCAN": 30.4, "PBEsol": 26.0, "LDA": 10.1, "HSE06": 31.7, "RPA@r²SCAN": 24.3}, {"member": "n = 1 (Zr30Pr2O63)", "r²SCAN+rVV10": 0.0, "r²SCAN": 4.2, "PBEsol": -0.5, "LDA": -16.9, "HSE06": 4.1}, {"member": "n = 2 (Zr28Pr4O62)", "note": "The polar phase isn't kept in LDA. Its own record lists a doubt. The cell that is listed as the polar phase is strongly distorted, and lies 41% of the way to the tetragonal phase.", "r²SCAN": -22.9, "PBEsol": -28.7, "HSE06": -22.8}, {"member": "n = 3 (Zr26Pr6O61)", "note": "No value, as the polar phase relaxed to a structure nearer to the tetragonal phase."}]}, {"quantity": "the polar phase's gap, in eV", "methods_and_checks": ["DFT, from structures that the learned potential PET-MAD proposed. Each semilocal functional has its own relaxations, and any other method is a single point on those of r²SCAN+rVV10. The gap counts a defect's level. The nearest checks against measurements follow. The HSE06 gap, against a film of Hf0.5Zr0.5O2: 6% too high on 1 value (mark 10%). This met our marks."], "members": [{"member": "n = 0 (Zr32O64)", "r²SCAN+rVV10": 4.4, "r²SCAN": 4.4, "PBEsol": 3.87, "LDA": 3.9, "HSE06": 5.52, "G₀W₀@r²SCAN": 5.76}, {"member": "n = 1 (Zr30Pr2O63)", "r²SCAN+rVV10": 3.77, "r²SCAN": 3.82, "PBEsol": 3.34, "LDA": 3.32, "HSE06": 4.84}, {"member": "n = 2 (Zr28Pr4O62)", "note": "The polar phase isn't kept in LDA. Its own record lists a doubt. The cell that is listed as the polar phase is strongly distorted, and lies 41% of the way to the tetragonal phase.", "r²SCAN+rVV10": 4.08, "r²SCAN": 4.13, "PBEsol": 3.6, "HSE06": 5.19}, {"member": "n = 3 (Zr26Pr6O61)", "note": "No value, as the polar phase relaxed to a structure nearer to the tetragonal phase."}], "agreement": {"margin": 0.03, "all methods": {"on_each_member's_sign": {"agree": 3, "disagree": 0}, "on_each_pair's_order": {"agree": 3, "disagree": 0}}, "r²SCAN against r²SCAN+rVV10": {"on_each_member's_sign": {"agree": 3, "disagree": 0}, "on_each_pair's_order": {"agree": 3, "disagree": 0}, "mean_difference": 0.0333, "mean_absolute_difference_as_percent_of_the_mean_size": 0.8, "mean_absolute_difference_in_changes_between_members_as_percent_of_their_mean_size": 7.9}, "PBEsol against r²SCAN+rVV10": {"on_each_member's_sign": {"agree": 3, "disagree": 0}, "on_each_pair's_order": {"agree": 3, "disagree": 0}, "mean_difference": -0.48, "mean_absolute_difference_as_percent_of_the_mean_size": 11.8, "mean_absolute_difference_in_changes_between_members_as_percent_of_their_mean_size": 15.9}, "HSE06 against r²SCAN+rVV10": {"on_each_member's_sign": {"agree": 3, "disagree": 0}, "on_each_pair's_order": {"agree": 3, "disagree": 0}, "mean_difference": 1.1, "mean_absolute_difference_as_percent_of_the_mean_size": 26.9, "mean_absolute_difference_in_changes_between_members_as_percent_of_their_mean_size": 7.9}, "LDA against r²SCAN+rVV10": {"on_each_member's_sign": {"agree": 2, "disagree": 0}, "on_each_pair's_order": {"agree": 1, "disagree": 0}, "mean_difference": -0.475, "mean_absolute_difference_as_percent_of_the_mean_size": 11.6, "mean_absolute_difference_in_changes_between_members_as_percent_of_their_mean_size": 7.9}}}, {"quantity": "the barrier to uniform reversal by the tetragonal structure, in meV per formula unit", "methods_and_checks": ["DFT, from structures that the learned potential PET-MAD proposed. Each semilocal functional has its own relaxations, and any other method is a single point on those of r²SCAN+rVV10. A barrier is its top over the starting state, so it leaves out the larger climb from any lower structure on the way. Barriers have no measured values. The nearest checks against measurements follow, for r²SCAN+rVV10. The steepest slope of a uniform reversal's energy against its polarisation, on the route where it's least, against the coercive fields along c of (111) HfO2 films with Ce, Y or Zr: 7.7 times as large on 5 values (mark 50%). This missed our marks. Films switch by nuclei and moving walls."], "members": [{"member": "n = 0 (Zr32O64)", "r²SCAN+rVV10": 42.2, "r²SCAN": 40.8, "PBEsol": 41.5, "LDA": 39.0, "HSE06": 41.1, "RPA@r²SCAN": 45.6}, {"member": "n = 1 (Zr30Pr2O63)", "r²SCAN+rVV10": 42.4, "r²SCAN": 41.8, "PBEsol": 39.2, "LDA": 37.1, "HSE06": 40.5}, {"member": "n = 2 (Zr28Pr4O62)", "note": "No value, as the reversed state relaxed to a structure nearer to the tetragonal phase."}, {"member": "n = 3 (Zr26Pr6O61)", "note": "No value, as the polar phase relaxed to a structure nearer to the tetragonal phase."}], "agreement": {"margin": 2.0, "all methods": {"on_each_member's_sign": {"agree": 2, "disagree": 0}, "on_each_pair's_order": {"agree": 0, "disagree": 0, "too_close_to_tell": 1}}, "r²SCAN against r²SCAN+rVV10": {"on_each_member's_sign": {"agree": 2, "disagree": 0}, "on_each_pair's_order": {"agree": 0, "disagree": 0, "too_close_to_tell": 1}, "mean_difference": -1.0, "mean_absolute_difference_as_percent_of_the_mean_size": 2.4, "mean_absolute_difference_in_changes_between_members_as_percent_of_their_mean_size": null}, "PBEsol against r²SCAN+rVV10": {"on_each_member's_sign": {"agree": 2, "disagree": 0}, "on_each_pair's_order": {"agree": 0, "disagree": 0, "too_close_to_tell": 1}, "mean_difference": -1.95, "mean_absolute_difference_as_percent_of_the_mean_size": 4.6, "mean_absolute_difference_in_changes_between_members_as_percent_of_their_mean_size": null}, "LDA against r²SCAN+rVV10": {"on_each_member's_sign": {"agree": 2, "disagree": 0}, "on_each_pair's_order": {"agree": 0, "disagree": 0, "too_close_to_tell": 1}, "mean_difference": -4.25, "mean_absolute_difference_as_percent_of_the_mean_size": 10.0, "mean_absolute_difference_in_changes_between_members_as_percent_of_their_mean_size": null}, "HSE06 against r²SCAN+rVV10": {"on_each_member's_sign": {"agree": 2, "disagree": 0}, "on_each_pair's_order": {"agree": 0, "disagree": 0, "too_close_to_tell": 1}, "mean_difference": -1.5, "mean_absolute_difference_as_percent_of_the_mean_size": 3.5, "mean_absolute_difference_in_changes_between_members_as_percent_of_their_mean_size": null}}}, {"quantity": "the barrier to uniform reversal across the cation planes, in meV per formula unit", "methods_and_checks": ["DFT, from structures that the learned potential PET-MAD proposed. Each semilocal functional has its own relaxations, and any other method is a single point on those of r²SCAN+rVV10. A barrier is its top over the starting state, so it leaves out the larger climb from any lower structure on the way. Barriers have no measured values. The nearest checks against measurements follow, for r²SCAN+rVV10. The steepest slope of a uniform reversal's energy against its polarisation, on the route where it's least, against the coercive fields along c of (111) HfO2 films with Ce, Y or Zr: 7.7 times as large on 5 values (mark 50%). This missed our marks. Films switch by nuclei and moving walls."], "members": [{"member": "n = 0 (Zr32O64)", "r²SCAN+rVV10": 129.1, "r²SCAN": 142.4, "PBEsol": 134.8, "LDA": 130.7, "HSE06": 163.8, "RPA@r²SCAN": 144.0}, {"member": "n = 1 (Zr30Pr2O63)", "r²SCAN+rVV10": 124.1, "r²SCAN": 135.0, "PBEsol": 126.8, "LDA": 125.0, "HSE06": 153.3}, {"member": "n = 2 (Zr28Pr4O62)", "note": "No value, as the reversed state relaxed to a structure nearer to the tetragonal phase."}, {"member": "n = 3 (Zr26Pr6O61)", "note": "No value, as the polar phase relaxed to a structure nearer to the tetragonal phase."}], "agreement": {"margin": 2.0, "all methods": {"on_each_member's_sign": {"agree": 2, "disagree": 0}, "on_each_pair's_order": {"agree": 1, "disagree": 0}}, "r²SCAN against r²SCAN+rVV10": {"on_each_member's_sign": {"agree": 2, "disagree": 0}, "on_each_pair's_order": {"agree": 1, "disagree": 0}, "mean_difference": 12.1, "mean_absolute_difference_as_percent_of_the_mean_size": 9.6, "mean_absolute_difference_in_changes_between_members_as_percent_of_their_mean_size": 48.0}, "PBEsol against r²SCAN+rVV10": {"on_each_member's_sign": {"agree": 2, "disagree": 0}, "on_each_pair's_order": {"agree": 1, "disagree": 0}, "mean_difference": 4.2, "mean_absolute_difference_as_percent_of_the_mean_size": 3.3, "mean_absolute_difference_in_changes_between_members_as_percent_of_their_mean_size": 60.0}, "LDA against r²SCAN+rVV10": {"on_each_member's_sign": {"agree": 2, "disagree": 0}, "on_each_pair's_order": {"agree": 1, "disagree": 0}, "mean_difference": 1.25, "mean_absolute_difference_as_percent_of_the_mean_size": 1.0, "mean_absolute_difference_in_changes_between_members_as_percent_of_their_mean_size": 14.0}, "HSE06 against r²SCAN+rVV10": {"on_each_member's_sign": {"agree": 2, "disagree": 0}, "on_each_pair's_order": {"agree": 1, "disagree": 0}, "mean_difference": 32.0, "mean_absolute_difference_as_percent_of_the_mean_size": 25.2, "mean_absolute_difference_in_changes_between_members_as_percent_of_their_mean_size": 110.0}}}, {"quantity": "the barrier on the lowest free path found, in meV per formula unit", "methods_and_checks": ["DFT, from structures that the learned potential PET-MAD proposed. Each semilocal functional has its own relaxations, and any other method is a single point on those of r²SCAN+rVV10. A barrier is its top over the starting state, so it leaves out the larger climb from any lower structure on the way. On a free path the rows of atoms needn't reverse in step, so its barrier depends on the cell's size. The main method is r²SCAN+rVV10. The other methods have only the saddle that is highest in the main one. Barriers have no measured values. The nearest checks against measurements follow, for r²SCAN+rVV10. The steepest slope of a uniform reversal's energy against its polarisation, on the route where it's least, against the coercive fields along c of (111) HfO2 films with Ce, Y or Zr: 7.7 times as large on 5 values (mark 50%). This missed our marks. Films switch by nuclei and moving walls."], "members": [{"member": "n = 0 (Zr32O64)", "note": "Its rows are in step at its top.", "r²SCAN+rVV10": 42.2, "r²SCAN": 40.8, "PBEsol": 41.6, "LDA": 38.3, "HSE06": 40.9}, {"member": "n = 1 (Zr30Pr2O63)", "r²SCAN+rVV10": 29.2, "r²SCAN": 28.1, "PBEsol": 27.3, "LDA": 24.3, "HSE06": 26.6}, {"member": "n = 2 (Zr28Pr4O62)", "note": "No value, for a reason that its own record gives."}, {"member": "n = 3 (Zr26Pr6O61)", "note": "No value, as the polar phase relaxed to a structure nearer to the tetragonal phase."}], "agreement": {"margin": 2.0, "all methods": {"on_each_member's_sign": {"agree": 2, "disagree": 0}, "on_each_pair's_order": {"agree": 1, "disagree": 0}}, "r²SCAN against r²SCAN+rVV10": {"on_each_member's_sign": {"agree": 2, "disagree": 0}, "on_each_pair's_order": {"agree": 1, "disagree": 0}, "mean_difference": -1.25, "mean_absolute_difference_as_percent_of_the_mean_size": 3.5, "mean_absolute_difference_in_changes_between_members_as_percent_of_their_mean_size": 2.3}, "PBEsol against r²SCAN+rVV10": {"on_each_member's_sign": {"agree": 2, "disagree": 0}, "on_each_pair's_order": {"agree": 1, "disagree": 0}, "mean_difference": -1.25, "mean_absolute_difference_as_percent_of_the_mean_size": 3.5, "mean_absolute_difference_in_changes_between_members_as_percent_of_their_mean_size": 10.0}, "LDA against r²SCAN+rVV10": {"on_each_member's_sign": {"agree": 2, "disagree": 0}, "on_each_pair's_order": {"agree": 1, "disagree": 0}, "mean_difference": -4.4, "mean_absolute_difference_as_percent_of_the_mean_size": 12.3, "mean_absolute_difference_in_changes_between_members_as_percent_of_their_mean_size": 7.7}, "HSE06 against r²SCAN+rVV10": {"on_each_member's_sign": {"agree": 2, "disagree": 0}, "on_each_pair's_order": {"agree": 1, "disagree": 0}, "mean_difference": -1.95, "mean_absolute_difference_as_percent_of_the_mean_size": 5.5, "mean_absolute_difference_in_changes_between_members_as_percent_of_their_mean_size": 10.0}}}, {"quantity": "the polarisation that reverses by the tetragonal structure, in μC/cm²", "methods_and_checks": ["DFT, from structures that the learned potential PET-MAD proposed. Each semilocal functional has its own relaxations, and any other method is a single point on those of r²SCAN+rVV10. The nearest checks against measurements follow, for r²SCAN+rVV10. The polarisation by the tetragonal route, against spontaneous ones inferred from Y-doped HfO2 films: 12% off on 3 values (mark 20%). This met our marks. That polarisation, against √3 times the remanent one of (111) HfO2 films with Ce, Y or Zr: 2.1 times as large on 5 values (mark 20%); the changes are 46% off; 2 of 2 go the right way. This missed our marks. A remanent value counts only the part of a film that is polar and switches."], "members": [{"member": "n = 0 (Zr32O64)", "r²SCAN+rVV10": 53.7, "r²SCAN": 51.7, "PBEsol": 54.5, "LDA": 56.4}, {"member": "n = 1 (Zr30Pr2O63)", "r²SCAN+rVV10": 46.6, "r²SCAN": 44.7, "PBEsol": 47.3, "LDA": 47.8}, {"member": "n = 2 (Zr28Pr4O62)", "note": "No value, as the reversed state relaxed to a structure nearer to the tetragonal phase."}, {"member": "n = 3 (Zr26Pr6O61)", "note": "No value, as the polar phase relaxed to a structure nearer to the tetragonal phase."}], "agreement": {"margin": 0.3, "all methods": {"on_each_member's_sign": {"agree": 2, "disagree": 0}, "on_each_pair's_order": {"agree": 1, "disagree": 0}}, "r²SCAN against r²SCAN+rVV10": {"on_each_member's_sign": {"agree": 2, "disagree": 0}, "on_each_pair's_order": {"agree": 1, "disagree": 0}, "mean_difference": -1.95, "mean_absolute_difference_as_percent_of_the_mean_size": 3.9, "mean_absolute_difference_in_changes_between_members_as_percent_of_their_mean_size": 1.4}, "PBEsol against r²SCAN+rVV10": {"on_each_member's_sign": {"agree": 2, "disagree": 0}, "on_each_pair's_order": {"agree": 1, "disagree": 0}, "mean_difference": 0.75, "mean_absolute_difference_as_percent_of_the_mean_size": 1.5, "mean_absolute_difference_in_changes_between_members_as_percent_of_their_mean_size": 1.4}, "LDA against r²SCAN+rVV10": {"on_each_member's_sign": {"agree": 2, "disagree": 0}, "on_each_pair's_order": {"agree": 1, "disagree": 0}, "mean_difference": 1.95, "mean_absolute_difference_as_percent_of_the_mean_size": 3.9, "mean_absolute_difference_in_changes_between_members_as_percent_of_their_mean_size": 21.1}}}, {"quantity": "the polarisation that reverses across the cation planes, in μC/cm²", "methods_and_checks": ["DFT, from structures that the learned potential PET-MAD proposed. Each semilocal functional has its own relaxations, and any other method is a single point on those of r²SCAN+rVV10. The nearest checks against measurements follow, for r²SCAN+rVV10. The polarisation by the tetragonal route, against spontaneous ones inferred from Y-doped HfO2 films: 12% off on 3 values (mark 20%). This met our marks. That polarisation, against √3 times the remanent one of (111) HfO2 films with Ce, Y or Zr: 2.1 times as large on 5 values (mark 20%); the changes are 46% off; 2 of 2 go the right way. This missed our marks. A remanent value counts only the part of a film that is polar and switches."], "members": [{"member": "n = 0 (Zr32O64)", "r²SCAN+rVV10": 66.5, "r²SCAN": 67.8, "PBEsol": 66.2, "LDA": 66.1}, {"member": "n = 1 (Zr30Pr2O63)", "r²SCAN+rVV10": 65.4, "r²SCAN": 67.0, "PBEsol": 65.8, "LDA": 65.8}, {"member": "n = 2 (Zr28Pr4O62)", "note": "No value, as the reversed state relaxed to a structure nearer to the tetragonal phase."}, {"member": "n = 3 (Zr26Pr6O61)", "note": "No value, as the polar phase relaxed to a structure nearer to the tetragonal phase."}], "agreement": {"margin": 0.3, "all methods": {"on_each_member's_sign": {"agree": 2, "disagree": 0}, "on_each_pair's_order": {"agree": 0, "disagree": 0, "too_close_to_tell": 1}}, "r²SCAN against r²SCAN+rVV10": {"on_each_member's_sign": {"agree": 2, "disagree": 0}, "on_each_pair's_order": {"agree": 1, "disagree": 0}, "mean_difference": 1.45, "mean_absolute_difference_as_percent_of_the_mean_size": 2.2, "mean_absolute_difference_in_changes_between_members_as_percent_of_their_mean_size": 27.3}, "PBEsol against r²SCAN+rVV10": {"on_each_member's_sign": {"agree": 2, "disagree": 0}, "on_each_pair's_order": {"agree": 1, "disagree": 0}, "mean_difference": 0.05, "mean_absolute_difference_as_percent_of_the_mean_size": 0.5, "mean_absolute_difference_in_changes_between_members_as_percent_of_their_mean_size": 63.6}, "LDA against r²SCAN+rVV10": {"on_each_member's_sign": {"agree": 2, "disagree": 0}, "on_each_pair's_order": {"agree": 0, "disagree": 0, "too_close_to_tell": 1}, "mean_difference": 0.0, "mean_absolute_difference_as_percent_of_the_mean_size": 0.6, "mean_absolute_difference_in_changes_between_members_as_percent_of_their_mean_size": 72.7}}}]}